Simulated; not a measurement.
{"formula": "Sc2RhPt9", "space_group": "P4/mmm", "property": "relaxed structure and formation energy", "method": {"name": "r²SCAN", "program": "our DFT code", "known_error": "On alloys and other crystals with few anions or none in our tests, it missed measured formation enthalpies by 0.05 eV per atom and volumes by 1.5% on average. Its competing phases and elements may have used any of our builds. Put on one zero, their energies agreed within 0.13 meV per atom in nine of ten, but about one magnetic run in fifty ended in another state."}, "notes": ["A learned potential took the relaxation's first steps, and DFT finished it. No distortion of lower symmetry was looked for, except any that an order of spins or orbitals brings, so the crystal may be unstable against one.", "The values with spin–orbit coupling rest on a further run, with no atom moved and the spins started along c. All the others leave it out. In our tests on six compounds, our DFT code and VASP differed by 0.01 eV per atom on average in the coupling's effect on the formation energy.", "The hull is built from a list of measured and predicted phases of these elements, in the same method. Most of those were relaxed by a learned potential and then loosely by DFT, which in a few left the potential's cell as it was.", "In our tests the cohesive energies of 22 transition metals missed by 0.4 eV per atom on average, and a compound carries its elements' errors in proportion.", "The states at the Fermi level are averaged over about 0.1 eV.", "A label such as Pt1 counts that element's sites, in the structure's order.", "The formation energy is relative to hcp Sc (ferromagnetic in r²SCAN, unlike the real metal; the moments lower that metal by about 40 meV per Sc atom), fcc Rh and fcc Pt.", "Our list of phases has no other structure of this formula, so none was compared.", "The magnetic orders were compared without spin–orbit coupling, which is strong on Rh, and can change which is lowest.", "r²SCAN can give a metal moments that are too large, or that the real one lacks, and can choose the wrong order."], "structure": {"cell": {"a": 3.953, "c": 11.93}, "sites": [["Sc", "2g", 0, 0, 0.3327], ["Rh", "1a", 0, 0, 0], ["Pt", "1c", 0.5, 0.5, 0], ["Pt", "2e", 0, 0.5, 0.5], ["Pt", "2h", 0.5, 0.5, 0.3322], ["Pt", "4i", 0, 0.5, 0.1641]], "relaxed_in": "r²SCAN", "before_relaxation": {"source": "a calculated one from the Alexandria database", "space_group": "P4/mmm", "cell": {"a": 3.973, "c": 12.053}, "sites": [["Sc", "2g", 0, 0, 0.3326], ["Rh", "1a", 0, 0, 0], ["Pt", "1c", 0.5, 0.5, 0], ["Pt", "2e", 0, 0.5, 0.5], ["Pt", "2h", 0.5, 0.5, 0.3327], ["Pt", "4i", 0, 0.5, 0.1651]]}}, "values": {"formation_energy_eV_per_atom": -0.729, "energy_above_hull_meV_per_atom": 28, "cohesive_energy_eV_per_atom": 6.11, "band_gap_eV": 0.0, "states_at_fermi_level_per_eV_per_atom": 0.88, "unenhanced_sommerfeld_coefficient_mJ_per_K2_per_mol_of_atoms": 2.07, "density_g_per_cm3": 17.35, "volume_Å3_per_atom": 15.54, "magnetic_order": "ferromagnetic", "kind_of_order_is_decided_in_this_method": true, "net_moment_μB_per_formula_unit": 2.47, "formation_energy_with_spin_orbit_eV_per_atom": -0.708, "band_gap_with_spin_orbit_eV": 0.0, "states_at_fermi_level_with_spin_orbit_per_eV_per_atom": 0.95, "dimensions_of_bonding": 3, "is_polar": false, "nearest_neighbours_Å": {"Pt–Pt": 2.78, "Rh–Pt": 2.78, "Sc–Pt": 2.8}, "neighbours": {"Sc": "12 Pt (4 at 2.80, 4 at 2.81 and 4 at 2.82 Å) [cuboctahedron]", "Rh": "12 Pt (8 at 2.78 and 4 at 2.80 Å) [cuboctahedron]", "Pt1": "8 Pt at 2.78 Å and 4 Rh at 2.80 Å [cuboctahedron]", "Pt2": "8 Pt (4 at 2.80 and 4 at 2.81 Å) and 4 Sc at 2.81 Å [cuboctahedron]", "Pt3": "4 Sc at 2.80 Å and 8 Pt (4 at 2.81 and 4 at 2.82 Å) [cuboctahedron]", "Pt4": "2 Rh at 2.78 Å, 8 Pt (2 at 2.78, 4 at 2.80 and 2 at 2.82 Å) and 2 Sc at 2.82 Å [cuboctahedron]"}, "shortest_distances_of_other_pairs_Å": {"Sc–Sc": 3.95, "Rh–Rh": 3.95, "Sc–Rh": 3.97}, "lowest_mixture_of_other_formulas": [{"formula": "ScPt3", "space_group": "Pm-3m", "share_of_atoms": 0.533, "formation_energy_eV_per_atom": -1.119, "structure_is_from": "the Materials Project"}, {"formula": "ScPt8", "space_group": "I4/mmm", "share_of_atoms": 0.3, "formation_energy_eV_per_atom": -0.518, "structure_is_from": "OQMD"}, {"formula": "RhPt", "space_group": "I4_1/amd", "share_of_atoms": 0.167, "formation_energy_eV_per_atom": -0.029, "structure_is_from": "Alexandria"}], "energy_above_that_mixture_meV_per_atom": 28}, "run_times": {"relaxation_and_ground_state": ["The learned potential PET-MAD, first guess at the structure, which DFT may not use (12 atoms): 10 s on 4 vCPUs (Intel Xeon).", "Our DFT code, r²SCAN single point, 3 runs (12 atoms): from 13 s (50 k-points, spin-polarised) to 22 s (256 k-points, spin-polarised, light settings) on 4 vCPUs (AMD EPYC), summing to 48 s.", "Our DFT code, r²SCAN single point, 9 runs (spin-polarised): from 15 s (24 atoms, 128 k-points, light settings) to 55 s (48 atoms, 64 k-points, light settings) on 16 vCPUs, summing to 3.9 min.", "Our DFT code, r²SCAN relaxation, 4 runs (spin-polarised, 4 steps): from 13 s (12 atoms, 196 k-points) to 65 s (24 atoms, 324 k-points) on 16 vCPUs (AMD EPYC), summing to 2.2 min.", "Our DFT code, r²SCAN single point with band energies (12 atoms, 648 k-points, bands at 126 k-points, spin-polarised): 29 s on 16 vCPUs (AMD EPYC).", "Our DFT code, r²SCAN single point with density of states (12 atoms, 128 k-points, 1,024-point k-mesh for the density of states, spin-polarised): 18 s on 16 vCPUs (AMD EPYC).", "Our DFT code, r²SCAN+SOC single point with density of states (12 atoms, 128 k-points, 1,024-point k-mesh for the density of states): 51 s on 16 vCPUs (AMD EPYC).", "Together these used 2.1 vCPU-hours."]}}